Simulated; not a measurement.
{"formula": "CaPt4Bi12", "space_group": "Im-3", "property": "Bader charges", "method": {"name": "r²SCAN+rVV10, with Bader's analysis of the density", "program": "our DFT code", "known_error": "In our tests on over 100 crystals, our DFT code's and VASP's mean charges of an element differed by 0.01 e in the median, and by about 0.3 e at most, in perchlorates, where our DFT code's match a calculation with all the electrons."}, "notes": ["A Bader charge is not an oxidation state: in a salt it's usually smaller, and in an alloy it also counts how the atoms share the space.", "Our own script averages the atoms' charges, and gives any maximum of the density on a bond between two like atoms of a non-metal or metalloid to those atoms.", "Electrons between the atoms, as in an electride, count as an atom's unless the density has a maximum there.", "The values leave out spin–orbit coupling."], "structure": {"cell": {"a": 9.913}, "sites": [["Ca", "2a", 0, 0, 0], ["Pt", "8c", 0.25, 0.25, 0.25], ["Bi", "24g", 0, 0.1576, 0.3361]], "relaxed_in": "r²SCAN+rVV10", "starting_structure": "a calculated one from the Alexandria database"}, "values": {"mean_charges_e": {"Ca": 1.4, "Pt": -0.89, "Bi": 0.18}, "mean_basin_volumes_Å3": {"Ca": 17.7, "Pt": 24.4, "Bi": 31.0}}, "ground_state": {"method": "r²SCAN+rVV10", "program": "our DFT code", "energy_above_hull_meV_per_atom": 61, "magnetic_order": "none"}, "run_times": {"this_property": ["Our DFT code, r²SCAN+rVV10 single point with Bader charges (17 atoms, 6×6×6 k-mesh): 20 s on 16 vCPUs (Intel Xeon)."]}}